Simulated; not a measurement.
{"material": "P6/mmm YCu₅(11-21) on P6/mmm TaB₂(10-11)", "family": "joints between two conductors", "design": {"substrate": "TaB2", "film": "YCu5", "fit": 1}, "method": "One abrupt interface between two stoichiometric slabs in vacuum, at 0 K, with the film strained to the substrate. Indices are on the axes of each space group's standard setting. Each crystal was relaxed beforehand in r²SCAN+rVV10 in VASP. The learned potential PET-MAD ranked its faces and endings, and with D3 chose the arrangement, and but for magnetic metals and some other magnets set the film's thinning and inner displacements and each slab's far face, which DFT holds as they are. r²SCAN+rVV10 in our DFT code (PAW, 480 eV, dipole correction) relaxed up to 6 Å on each side of the interface, and the same atoms of each slab alone, for up to three pairs of endings. The values are those of the pair with the highest work of separation less the cost of its two cuts, which is the potential's less what the bare slabs gain in DFT.", "check_against_measurements": {"summary": "The works were compared with published values for 30 pairs. The 6 pairs of solid elements, whose values rest on estimated surface energies, were 0.27 J/m² off (root mean square), but the 24 of a metal on a carbide, nitride or boride, mostly measured as liquid drops and then raised by 28% (the median by which the solid metals' calculated surface energies exceed their liquids' measured surface tensions), were 1.3 J/m² too high on average, and their differences hardly beat predicting none (1.15 against 1.26 J/m²). The work functions of 41 faces, nearly all of elements, were 0.31 eV off, and 0.11 eV too low on average. Works between other compounds, and the distance, are unchecked. About a fifth of the library was added after this comparison: most of its magnets, ordered alloys and semimetals, every crystal of over 24 atoms, and those with Pr, Nd or a noble gas.", "properties": {"work of separation": {"bar": "missed, with an error in a change of 1.18 J/m², against a bar of 0.45 and 1.44 for predicting no change", "least_change_taken_as_resolved": "1.45 J/m²"}, "contact potential": {"bar": "missed, with an error in a change of 0.41 eV, against a bar of 0.30 and 0.82 for predicting no change", "least_change_taken_as_resolved": "0.45 eV"}}}, "warnings": ["Nothing tests whether the two crystals would react, or whether this interface could be grown. Other faces, endings or oxygen contents can give very different values."], "substrate": {"formula": "TaB2", "space_group": "P6/mmm", "lattice_lengths_A": [3.082, 3.082, 3.31], "face": "(10-11)", "cells_in_the_ending": 1, "outer_planes_before_relaxing": "B, Ta at 0.3 Å, B at 0.7 Å, B at 2.1 Å", "bare_work_function_eV": 4.46}, "film": {"formula": "YCu5", "space_group": "P6/mmm", "lattice_lengths_A": [4.995, 4.995, 4.01], "face": "(11-21)", "cells_in_the_ending": 1, "outer_planes_before_relaxing": "Cu, YCu₄ at 1.1 Å, Cu at 2.1 Å", "note": "The lattice lengths are the unstrained crystal's, and the bare levels the strained film's.", "bare_work_function_eV": 4.07}, "fit": "1 cell of YCu₅(11-21) on 3 of TaB₂(10-11), with [2-1-1-3] along [1-10-1], in 39.3 Å² and 90 atoms; the film is strained by −1.7% and −2.1% in the plane and +2.1% along its normal", "values": {"work_of_separation_J_per_m2": 3.2, "shortest_distance_across_A": 2.05, "contact_potential_eV": -0.4}, "standard_errors": {"work_of_separation_J_per_m2": 0.03, "contact_potential_eV": 0.07, "shortest_distance_across_A": 0.01}, "definitions": {"work_of_separation_J_per_m2": "The energy to part the interface into two relaxed slabs, with the film still strained.", "shortest_distance_across_A": "The shortest distance between an atom of the substrate and one of the film.", "contact_potential_eV": "The film's work function less the substrate's, on the bare faces that join.", "standard_errors": "Rough allowances for tied endings, a field in a slab, charge in r²SCAN's bands or a semimetal's gap on the k-mesh. They aren't statistical, and leave out the method's own error."}, "search": ["the learned potential PET-MAD, with D3's dispersion, relaxed 32 placings of 2 pairs of endings, and has a work of separation of 3.73 J/m² for this one", "TaB₂ ends, before relaxing and in one cell of its face, in B, Ta at 0.3 Å, B at 0.7 Å, B at 2.1 Å", "YCu₅ ends, before relaxing and in one cell of its face, in Cu, YCu₄ at 1.1 Å, Cu at 2.1 Å"], "other_endings": ["in the same DFT with YCu₅ ending in YCu₄, Cu at 1.1 Å, YCu₄ at 2.1 Å, which ranks 0.05 J/m² behind: contact potential −0.53 eV and work of separation 3.15 J/m² (its joined cell's furthest atom, of Cu, moved 1.20 Å)", "another pair of endings ties with the first, in this ranking or in the potential's alone, so its values could have come first"], "bonding": "shortest distance across 2.05 Å (Cu–B, the film's atom first); contacts within 1.17 times their covalent radii and 0.7 Å of both atoms' shortest: Cu–B 12.7 per nm² at 2.05–2.32 Å, Y–B 7.6 per nm² at 2.64–2.76 Å, Cu–Ta 7.6 per nm² at 2.67–2.71 Å", "structure": {"cell_A": [[-4.623, -4.252, 0.0], [4.623, -4.252, 0.0], [0.0, 0.0, 38.4]], "symbols": "B Ta B B Ta B B Ta B B Ta B B Ta B B Ta B B Ta B B Ta B B Ta B B Ta B B Ta B B Ta B B Ta B B Ta B B Ta B B Ta B B Ta B B Ta B Y Cu Cu Cu Cu Cu Y Cu Cu Cu Cu Cu Y Cu Cu Cu Cu Cu Y Cu Cu Cu Cu Cu Y Cu Cu Cu Cu Cu Y Cu Cu Cu Cu Cu", "substrate_atoms": 54, "positions_from_the_learned_potential_A": [[-1.54, -2.41, 7.28], [0.0, -4.19, 7.69], [0.0, -1.76, 7.56], [0.0, -0.67, 9.32], [-1.54, -2.48, 9.68], [3.08, -4.33, 10.0], [0.0, -3.18, 11.39], [0.0, -0.77, 11.73], [-1.54, -2.62, 12.08], [-1.54, -1.5, 13.47], [-0.0, -3.35, 13.81], [-0.0, -0.95, 14.16], [-1.54, -4.07, 15.55], [-1.54, -1.66, 15.9], [-0.01, -3.49, 16.23], [-0.01, -2.36, 17.73], [-1.52, -4.2, 17.92], [-1.57, -1.8, 18.37], [1.54, -2.41, 7.28], [3.08, -4.19, 7.69], [-1.54, -6.01, 7.56], [-1.54, -4.92, 9.32], [1.54, -2.48, 9.68], [-3.08, -4.33, 10.0], [3.08, -3.18, 11.39], [-1.54, -5.02, 11.73], [1.54, -2.62, 12.08], [1.54, -1.5, 13.47], [3.08, -3.35, 13.8], [-1.54, -5.2, 14.16], [1.54, -4.07, 15.53], [1.54, -1.66, 15.88], [3.08, -3.5, 16.2], [-1.54, -6.6, 17.55], [1.53, -4.2, 17.88], [1.54, -1.76, 18.25], [0.0, -6.67, 7.28], [-3.08, -4.19, 7.69], [1.54, -6.01, 7.56], [1.54, -4.92, 9.32], [0.0, -6.73, 9.68], [0.0, -4.33, 10.0], [-3.08, -3.18, 11.39], [1.54, -5.02, 11.73], [0.0, -6.87, 12.08], [-0.0, -5.76, 13.47], [-3.08, -3.35, 13.81], [1.54, -5.2, 14.16], [0.0, -8.32, 15.55], [0.0, -5.92, 15.87], [-3.08, -3.49, 16.24], [1.54, -6.64, 17.72], [-0.02, -8.45, 17.91], [0.01, -6.06, 18.28], [-1.66, -2.38, 31.02], [3.04, -3.69, 31.12], [-1.58, -5.33, 31.12], [-3.93, -4.41, 31.0], [0.69, -4.61, 31.0], [1.32, -2.38, 30.07], [-0.3, -6.64, 28.96], [-0.32, -3.76, 28.93], [-0.32, -1.0, 28.93], [2.01, -4.5, 28.96], [-2.62, -4.53, 28.96], [-2.01, -2.39, 27.89], [0.97, -2.38, 26.82], [-3.66, -3.8, 26.81], [0.96, -5.22, 26.81], [-1.35, -4.51, 26.81], [3.27, -4.51, 26.81], [-0.72, -6.64, 25.76], [-2.4, -2.37, 24.65], [2.24, -3.8, 24.65], [-2.38, -5.22, 24.71], [-0.09, -0.27, 24.71], [-0.06, -4.51, 24.67], [0.56, -2.38, 23.62], [-1.15, -6.58, 22.53], [-1.11, -3.78, 22.55], [3.52, -5.18, 22.54], [1.2, -4.47, 22.43], [-3.43, -4.48, 22.62], [1.83, -6.61, 21.57], [0.16, -2.41, 20.38], [0.19, -7.97, 20.53], [0.19, -5.21, 20.22], [-2.22, -4.53, 20.48], [2.62, -4.76, 20.22], [-1.63, -6.71, 19.58]], "relaxed_positions_A": [[-1.54, -2.41, 7.28], [0.0, -4.19, 7.69], [0.0, -1.76, 7.56], [0.0, -0.67, 9.32], [-1.54, -2.48, 9.68], [3.08, -4.33, 10.0], [0.0, -3.18, 11.39], [0.0, -0.77, 11.73], [-1.54, -2.62, 12.08], [-1.54, -1.5, 13.47], [0.0, -3.34, 13.81], [-0.0, -0.93, 14.16], [-1.55, -4.04, 15.57], [-1.54, -1.64, 15.9], [-0.01, -3.47, 16.25], [-0.01, -2.33, 17.76], [-1.53, -4.16, 17.93], [-1.56, -1.77, 18.39], [1.54, -2.41, 7.28], [3.08, -4.19, 7.69], [-1.54, -6.01, 7.56], [-1.54, -4.92, 9.32], [1.54, -2.48, 9.68], [-3.08, -4.33, 10.0], [3.08, -3.18, 11.39], [-1.54, -5.02, 11.73], [1.54, -2.62, 12.08], [1.54, -1.5, 13.47], [3.08, -3.34, 13.8], [-1.54, -5.18, 14.17], [1.54, -4.05, 15.56], [1.54, -1.64, 15.88], [3.08, -3.48, 16.23], [-1.54, -6.57, 17.58], [1.53, -4.17, 17.89], [1.55, -1.74, 18.27], [0.0, -6.67, 7.28], [-3.08, -4.19, 7.69], [1.54, -6.01, 7.56], [1.54, -4.92, 9.32], [0.0, -6.73, 9.68], [0.0, -4.33, 10.0], [-3.08, -3.18, 11.39], [1.54, -5.02, 11.73], [0.0, -6.87, 12.08], [0.0, -5.76, 13.47], [-3.08, -3.34, 13.8], [1.55, -5.18, 14.16], [0.0, -8.3, 15.56], [-0.0, -5.89, 15.87], [-3.08, -3.47, 16.26], [1.54, -6.61, 17.76], [-0.02, -8.43, 17.92], [0.01, -6.04, 18.31], [-1.64, -2.37, 31.1], [3.06, -3.68, 31.19], [-1.56, -5.32, 31.2], [-3.91, -4.4, 31.08], [0.72, -4.6, 31.08], [1.34, -2.38, 30.14], [-0.28, -6.63, 29.04], [-0.3, -3.75, 29.01], [-0.29, -0.99, 29.0], [2.03, -4.49, 29.03], [-2.6, -4.52, 29.04], [-1.99, -2.38, 27.97], [0.99, -2.37, 26.9], [-3.64, -3.79, 26.89], [0.98, -5.21, 26.89], [-1.33, -4.5, 26.89], [3.29, -4.5, 26.89], [-0.69, -6.63, 25.83], [-2.38, -2.37, 24.72], [2.26, -3.79, 24.71], [-2.37, -5.22, 24.77], [-0.07, -0.26, 24.76], [-0.04, -4.51, 24.72], [0.59, -2.38, 23.66], [-1.1, -6.58, 22.6], [-1.08, -3.77, 22.6], [3.54, -5.18, 22.59], [1.22, -4.48, 22.47], [-3.41, -4.47, 22.67], [1.85, -6.61, 21.6], [0.18, -2.38, 20.44], [0.19, -7.97, 20.57], [0.18, -5.21, 20.24], [-2.2, -4.52, 20.53], [2.61, -4.73, 20.26], [-1.63, -6.7, 19.62]], "largest_force_eV_per_A": 0.02}, "run_times": ["structure search with the learned potential PET-MAD and D3 (90 atoms): 137 s on 16 vCPUs (Intel Xeon).", "r²SCAN+rVV10 relaxation of a slab in our DFT code, 5 runs (36 to 90 atoms): 25 to 463 s each on 16 vCPUs (AMD EPYC, Intel Xeon).", "r²SCAN+rVV10 single point of a slab in our DFT code, 5 runs (36 to 90 atoms): 46 to 208 s each on 16 vCPUs (AMD EPYC, Intel Xeon)."]}